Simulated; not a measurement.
{"defect": "a vacancy of O", "place": "7.1 Å from the electrode's outer plane at interface 1, in the monoclinic ZrO₂", "stack": "monoclinic ZrO₂(010) between TiN(001) electrodes with 5.5 more O per nm²", "series": ["A vacancy of O (4-fold in the interior), in a stack of monoclinic ZrO₂(010) between TiN(001) electrodes with 5.5 more O per nm², by its depth"], "model": "The clean cell has 300 atoms and an area of 108 Å², with sides of 10.7 and 10.8 Å. It repeats the electrode and the oxide with no vacuum, so it's a shorted capacitor with two interfaces, whose outer planes of metal are 22.0 Å apart. The electrode is 5 atomic planes of rock-salt TiN(001). It's strained by +3.3% and −2.3% in the plane, to fit the oxide, which has r²SCAN's lattice. The oxide has 6 O atoms beyond its formula for each interface. From interface 1 to 2, its planes of 8 cations have 14, 16, 16, 16, 16, 16, 16 and 14 O atoms before, between and after them. The learned potential PET-MAD annealed its faces from 2200 K, with springs that kept the electrode whole and the layers from mixing. r²SCAN took the lowest of 3 such stacks, tried 14 local disturbances on it (none of the last round lowered it by over 0.06 eV), and relaxed its atoms and period. It is one model, and a real interface has many structures.", "method": "Plane-wave PAW DFT, with waves that fade out about a cutoff of 510 eV and end at 561, a shifted 2×2×1 k-mesh and 0.2 eV of Gaussian smearing, extrapolated to none. The meta-GGA r²SCAN and the screened hybrid HSE06 each relaxed all the atoms, and the meta-GGA LAK is a single point on r²SCAN's structures. Each functional's last run had a search for lower electronic states, and a free spin unless a note says otherwise. A hybrid gives the oxide the widest gap of these, and is the least suited to the metal. The learned potential PET-MAD relaxed 11 starts at this site. r²SCAN relaxed 3 of the resulting forms and the unrelaxed site, and then the lowest with its ions moved as for a higher and a lower charge. HSE06 began from r²SCAN's lowest, from any near rival of another charge, from the unrelaxed site, and with those moves if a level lay near the Fermi level. Before r²SCAN's lowest form was chosen, another learned potential relaxed 64 distortions of the best so far, which gave no new form to try. The lattice is the clean stack's. Every formation energy includes r²SCAN's step to a 4×4×1 mesh, which is +0.06 eV. The oxide's band edges are its bulk's in the same functional, lined up by the potential at its inner atoms. The cell is neutral, so any charge on the defect comes from the electrodes, whose Fermi level sets it. Every value is for this cell's 9.2 × 10¹³ defects per cm², with no correction to a lone defect. Inside the oxide that density favours smaller charges, lowers a positive defect's levels and raises a negative one's. No value has vibrations or temperature.", "known_errors": "Against 10 measured barriers for electrons, in stacks with stoichiometric interfaces, HSE06 was 1.34 eV off on average (42% of their size), mostly too low. That failed our check, as it did no better between like cases than predicting no change. Against 8 measured barriers for electrons, in stacks with oxidised interfaces, HSE06 was 0.80 eV off on average (25% of their size), mostly too low. That failed our check, as it did no better between like cases than predicting no change. A defect's shift of the barrier had the measured sign in 9 of 9 cases in HSE06, as a median over sites, though 7 of those medians were under 0.1 eV. No formation energy or size of a shift was checked. Where this model's barriers differ from a real gate's, a defect inside the oxide can take another charge there, and its energy differs by about its charge times that. In r²SCAN, doubling the cell's area (at one k-point) lowered the formation energies of charged defects inside the oxide by 0.07 to 0.21 eV in HfO₂ (four cases, averaging 3.5% of their mean size) and by 0.4 to 0.5 eV in SiO₂ (three, 23%). It moved two in amorphous Al₂O₃ by −0.1 and +0.7 eV, the second of which had rebuilt the small cell's glass, and two at an interface by up to 0.06 eV. A harder search, from other random starts, agreed within 0.02 eV in 22 of 23 sampled cases, and lowered one O vacancy in a glass by 1.4 eV (23%). Both used only PET-MAD. Further starts from another learned potential lowered 5 of 50 cases by over 0.1 eV, by a median of 0.4 eV (19%) and up to 4.8, and the method says whether this case had those. No search annealed, so a lower form can still be missed, above all in a glass.", "notes": ["In HSE06 the bonding also changed over 5 Å from the defect (Ti119–O123 and Ti119–O291), which is particular to this model, and the bands' shifts include that dipole.", "In LAK charge +2 is only 0.14 eV higher, and may well be the lower for a lone defect.", "In r²SCAN charge +2 is only 0.06 eV higher, and may well be the lower for a lone defect.", "By a continuum model that is good to about a factor of two, with a charge of +2 its periodic copies raise the formation energy by roughly 0.2 eV, against a lone defect's between the same electrodes."], "conventions": "A formation energy exchanges atoms with O₂ molecules. Edges and peaks count from the Fermi level, and the near atoms' places from the defect, with z rising through the oxide from interface 1 to 2. The barrier runs from the Fermi level to the oxide's conduction edge, and HSE06's is for its own relaxed stack. The bands' shift fades towards a far electrode because the two are shorted. A peak is one in the density of Kohn–Sham states on the oxide's atoms near the defect, between −5 and +2.8 eV, and isn't a charge transition level. An orbital of both spins that lay wholly on those atoms would count as two states. The defect's charge state counts from the clean site, and is inferred from the count of electrons, the spin and the electrode's gain of Bader electrons, where those agree. Other charge states are given if they were found within 0.7 eV in r²SCAN, or 0.35 in HSE06. The electrode's gain is a tenth to four fifths of the charge, since the oxide's polarisation offsets part of it, and its outer layer can take part. The energy of moving this site's O atom elsewhere is the vacancy's formation energy plus that of the O in its new place, in a separate cell with r²SCAN's structure, so the two don't interact. A negative scavenging energy means that the electrode's interior would take it. An O that is added at the interface often takes another's site and pushes that one along it or into the oxide, so its energy depends on this model's structure.", "the_site_in_the_clean_stack_in_r²SCAN": [{"atom": "O165", "bonds_angstrom": ["Zr 2.13", "Zr 2.16", "Zr 2.23", "Zr 2.33"], "bader_charge": -1.37}], "formation_energy_eV": {"HSE06": 5.88, "LAK": 6.12, "r²SCAN": 6.16}, "inferred_charge_state": {"HSE06": "+2", "LAK": "+1", "r²SCAN": "+1"}, "other_charge_states_found_eV_higher": {"HSE06": {"+1": 0.15}, "LAK": {"+2": 0.14}, "r²SCAN": {"+2": 0.06}}, "scavenging_energies_eV": {"on an inner site of the electrode's N, which is pushed towards the interface or into it": {"HSE06": 4.95, "LAK": 5.43, "r²SCAN": 5.29}, "in a vacancy of N that the electrode already has": {"HSE06": 1.42, "LAK": 1.39, "r²SCAN": 1.3}}, "moving_its_O_to_the_nearer_interface_eV": {"HSE06": 3.94, "LAK": 4.25, "r²SCAN": 4.23}, "electron_barrier_of_the_clean_interface_eV": {"HSE06": 1.65, "LAK": 1.42, "r²SCAN": 1.39}, "agreement_of_the_functionals": {"formation_energy": "the same sign in all, with a spread of 0.28 eV, or 5% of its mean size"}, "relaxed_structure": {"HSE06": {"bonds_angstrom": {"Zr179": {"O187": 1.96, "O164": 2.02, "O175": 2.07, "O191": 2.12, "O169": 2.26, "O195": 2.27}, "Zr153": {"O137": 1.97, "O161": 2.0, "O149": 2.03, "O143": 2.09, "O147": 2.13, "O169": 2.37}, "Zr181": {"O198": 1.95, "O173": 2.05, "O195": 2.13, "O185": 2.14, "O170": 2.16, "O192": 2.23}, "Zr159": {"O151": 2.05, "O175": 2.06, "O163": 2.07, "O147": 2.1, "O170": 2.12, "O144": 2.12}}, "distances_across_the_vacancy_angstrom": {"Zr179–Zr159": {"now": 3.73, "clean": 3.46}, "Zr181–Zr159": {"now": 3.77, "clean": 3.47}, "Zr179–Zr153": {"now": 3.86, "clean": 3.48}, "Zr179–Zr181": {"now": 3.82, "clean": 3.51}, "Zr153–Zr159": {"now": 4.05, "clean": 3.66}, "Zr153–Zr181": {"now": 4.33, "clean": 3.98}}, "broken_bonds_angstrom": {"Ti119–O123": 2.7, "Ti119–O291": 2.88}, "largest_move_of_a_host_atom_angstrom": {"within 5 Å": 0.5, "beyond": 0.59}, "near_atoms_angstrom": {"O147": [0.09, 0.36, -2.02], "Zr179": [-1.32, 1.52, 1.13], "O175": [0.42, 2.3, 0.32], "Zr181": [1.53, -0.99, 1.58], "Zr153": [-1.36, -1.16, -1.65], "O195": [0.2, 0.44, 2.43], "Zr159": [1.6, 1.55, -1.2], "O170": [2.54, 0.07, 0.0], "O169": [-2.57, -0.01, 0.03], "O173": [1.24, -2.51, 0.23], "O161": [-1.42, -2.64, -0.3], "O185": [-0.22, -2.02, 2.24], "O164": [-2.22, 2.48, -0.4], "O191": [-2.47, 0.48, 2.58], "O137": [-0.19, -2.07, -2.95], "O143": [-2.58, 0.25, -2.58], "Zr177": [-0.35, -3.71, 1.08], "O144": [2.75, 0.57, -2.69], "O192": [2.91, 0.44, 2.56], "O187": [-1.16, 3.13, 2.22], "O163": [3.16, 2.58, -0.31], "O198": [2.44, -2.03, 2.95], "O149": [-2.94, -2.2, -2.4], "O151": [1.91, 3.02, -2.59]}}, "r²SCAN": {"bonds_angstrom": {"Zr179": {"O187": 2.04, "O164": 2.04, "O191": 2.13, "O175": 2.14, "O169": 2.23, "O195": 2.28}, "Zr153": {"O137": 2.01, "O161": 2.02, "O149": 2.09, "O143": 2.1, "O147": 2.19, "O169": 2.32}, "Zr181": {"O198": 2.0, "O173": 2.07, "O195": 2.14, "O185": 2.14, "O170": 2.16, "O192": 2.24}, "Zr159": {"O175": 2.03, "O163": 2.08, "O170": 2.1, "O151": 2.1, "O147": 2.11, "O144": 2.18}}, "distances_across_the_vacancy_angstrom": {"Zr179–Zr159": {"now": 3.62, "clean": 3.46}, "Zr181–Zr159": {"now": 3.65, "clean": 3.46}, "Zr179–Zr153": {"now": 3.6, "clean": 3.47}, "Zr179–Zr181": {"now": 3.63, "clean": 3.51}, "Zr153–Zr159": {"now": 3.88, "clean": 3.65}, "Zr153–Zr181": {"now": 4.12, "clean": 3.97}}, "largest_move_of_a_host_atom_angstrom": {"within 5 Å": 0.24, "beyond": 0.07}}}, "other_minima_without_the_electronic_search": {"HSE06": [{"eV_higher": 0.15, "spin_in_the_oxide_muB": 1.0}, {"eV_higher": 0.39}], "r²SCAN": [{"eV_higher": 0.06}]}, "electrons": {"HSE06": {"oxide_edges_nearest_the_defect_in_the_clean_stack_eV": {"valence": -3.54, "conduction": 1.67}, "those_edges_as_the_layer_of_defects_shifts_them_eV": {"valence": -3.96, "conduction": 1.25}, "peaks_that_it_adds_in_that_gap": [{"eV": 0.97, "state": "empty", "states_on_the_near_atoms": 1.6, "mostly_on": ["Zr179", "Zr153", "Zr181"]}], "bader_electrons_gained_by_the_electrode": 0.9, "bader_charges": {"Zr179": 2.7, "Zr153": 2.68, "Zr181": 2.68, "Zr159": 2.71}, "their_changes_from_the_clean_stack": {"Zr179": -0.03, "Zr153": -0.05, "Zr181": -0.06, "Zr159": -0.01}, "spin_on_the_near_atoms_muB": 0.0, "shift_of_the_oxide's_bands_eV_by_distance_from_that_interface": {"4 Å": -0.26, "8 Å": -0.42, "12 Å": -0.37, "15 Å": -0.24, "18 Å": -0.11}}, "LAK": {"oxide_edges_nearest_the_defect_in_the_clean_stack_eV": {"valence": -2.83, "conduction": 1.46}, "those_edges_as_the_layer_of_defects_shifts_them_eV": {"valence": -3.06, "conduction": 1.22}, "peaks_that_it_adds_in_that_gap": [{"eV": -0.74, "state": "filled", "states_on_the_near_atoms": 0.9, "mostly_on": ["Zr179", "Zr153", "Zr181"]}, {"eV": 0.74, "state": "empty", "states_on_the_near_atoms": 0.8, "mostly_on": ["Zr179", "Zr153", "Zr181"]}], "bader_electrons_gained_by_the_electrode": 0.38, "bader_charges": {"Zr179": 2.33, "Zr153": 2.58, "Zr181": 2.61, "Zr159": 2.69}, "their_changes_from_the_clean_stack": {"Zr179": -0.39, "Zr153": -0.15, "Zr181": -0.12, "Zr159": -0.03}, "spin_on_the_near_atoms_muB": 0.88, "shift_of_the_oxide's_bands_eV_by_distance_from_that_interface": {"4 Å": -0.16, "9 Å": -0.24, "12 Å": -0.2, "15 Å": -0.13, "18 Å": -0.07}}, "r²SCAN": {"oxide_edges_nearest_the_defect_in_the_clean_stack_eV": {"valence": -2.73, "conduction": 1.43}, "those_edges_as_the_layer_of_defects_shifts_them_eV": {"valence": -2.96, "conduction": 1.19}, "peaks_that_it_adds_in_that_gap": [{"eV": -0.58, "state": "filled", "states_on_the_near_atoms": 0.9, "mostly_on": ["Zr179", "Zr153", "Zr181"]}, {"eV": 0.75, "state": "empty", "states_on_the_near_atoms": 0.8, "mostly_on": ["Zr179", "Zr153", "Zr181"]}], "bader_electrons_gained_by_the_electrode": 0.37, "bader_charges": {"Zr179": 2.32, "Zr153": 2.54, "Zr181": 2.57, "Zr159": 2.65}, "their_changes_from_the_clean_stack": {"Zr179": -0.37, "Zr153": -0.15, "Zr181": -0.12, "Zr159": -0.03}, "spin_on_the_near_atoms_muB": 0.87, "shift_of_the_oxide's_bands_eV_by_distance_from_that_interface": {"4 Å": -0.16, "9 Å": -0.24, "12 Å": -0.2, "15 Å": -0.13, "18 Å": -0.07}}}, "run_times": ["search of the defect's forms with the learned potential PET-MAD, 5 runs (299 to 301 atoms): 90 to 532 s each on 16 vCPUs (AMD EPYC, Intel Xeon).", "relaxation with r²SCAN, 19 runs (299 to 301 atoms): 106 to 975 s each on 16 vCPUs (AMD EPYC, Intel Xeon).", "single point with r²SCAN, 13 runs (299 to 301 atoms): 220 to 2,455 s each on 32 vCPUs (AMD EPYC, AMD EPYC 9755, Intel Xeon).", "relaxation with r²SCAN, 6 runs (299 atoms): 400 to 1,211 s each on 32 vCPUs (AMD EPYC, AMD EPYC 9755, Intel Xeon).", "relaxations with a learned potential, and not DFT, 5 runs (299 to 301 atoms): 10 to 16 s each on one shared H100.", "single point with HSE06, 5 runs (299 to 301 atoms): 222 to 459 s each on one H200.", "relaxation with HSE06 (300 atoms): 44 s on one H200.", "single point with HSE06, 3 runs (299 to 300 atoms): 183 to 235 s each on one H100.", "relaxation with HSE06, 6 runs (299 to 300 atoms): 44 to 232 s each on one H100.", "single point with LAK, 7 runs (299 to 301 atoms): 577 to 2,105 s each on 32 vCPUs (AMD EPYC, AMD EPYC 9755).", "survey of an interstitial's places with the learned potential PET-MAD, 2 runs (301 atoms): 119 to 309 s each on 16 vCPUs (AMD EPYC).", "single point with PBEsol, 5 runs (299 to 301 atoms): 418 to 937 s each on 32 vCPUs (AMD EPYC)."]}